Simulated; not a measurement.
{"material": "amorphous LaScO₃ on Si", "family": "amorphous insulators on silicon, germanium and other cubic channels", "design": {"channel": "Si", "host": "La", "guest": "Sc", "share": 0.5, "nitrogen": 0}, "what": "one periodic stack of amorphous LaScO₃ and Si(001), with two interfaces", "formula": "La22Sc22O82Si88", "method": "A stack is periodic, with two abrupt interfaces on Si(001), and has no native oxide, interlayer, hydrogen or fixed charge. The insulator has just enough extra anions to take the electrons of the faces' cut bonds. The insulator was melted and quenched between the faces by the learned potential PET-MAD, with every mass set to 25 u, under restraints that keep the channel whole, its back bonds free of anions, the anions apart and the film unpolarised. Then r²SCAN relaxed it for up to about eight steps at one k-point, with the channel's inner planes held, and lined up the two sides by the potentials at their atoms. The insulator's edges are medians over 6 cells of the glass alone, which PET-MAD quenched and r²SCAN relaxed. They are from PBE0 with 1/ε∞ of exact exchange, in one snapshot of PET-MAD's zero-point and 300 K vibrations. The channel's edges are HSE06's at r²SCAN's lattice, with the valence edge raised as spin–orbit coupling raises r²SCAN's. The code is our DFT code, but for the channel's lattice and spin–orbit shift and the glass's ε∞, which are VASP's.", "check_against_measurements": {"summary": "This method failed its check, against internal photoemission from one group on 12 channels and photoemission from seven groups on silicon. Between channels, a change in the insulator's conduction edge over the channel's valence edge was 0.68 eV off (root mean square), where 0.5 was allowed and predicting no change gives 0.70. A change of insulator was 0.69 eV off for electrons, against 0.64, and 0.87 for holes, against 0.92. Without silica, both were about twice as far off as predicting no change. Against internal photoemission, the conduction edges of insulators other than silica lay 0.5 eV too low on silicon, on average, and 0.5 eV too high on germanium. Barriers for holes were 0.7 eV too high on average, and Al₂O₃'s and HfO₂'s on silicon 0.9 to 2.3 eV too high. Nine of the alloy channels weren't compared, SiGe among them. The channel's gap, which the barrier for electrons subtracts, is unchecked, as are the density, the permittivity and the bonds.", "properties": {}}, "caveats": ["The potential feels no long-range field, and it sets where the ions near the interface end up, and so the interface's dipole. Melting eight pairs again in r²SCAN moved their mean barriers by up to 0.7 eV, and the standard errors leave that out.", "A stack has a gap if r²SCAN gives it over 0.3 eV at its one k-point. The others are averaged in, and the mean is unsound if they are the majority.", "By our own rule, a cell is partly crystallised if its cations' strongest Bragg peak is over half a perfect crystal's. Glassy ones have 0.15 to 0.4 of it, and some lie between.", "The hybrid's gaps of these glasses can miss those of real films by about 2 eV either way. Silica's is 9.9 eV against a measured 8.9 (Afanas'ev and Stesmans, 2000)."], "against_photoemission": "In this design's mean, the insulator's conduction edge over the channel's valence edge is 0.22 eV below one group's measured value, and the barrier for holes is within 0.1 eV of what follows from that group's gap of the insulator.", "this_stack": {"electron_barrier_ev": 1.751, "hole_barrier_ev": 2.59, "r2scan_gap_at_one_k_point_ev": 1.224}, "mean_of_all_stacks": {"electron_barrier_ev": 1.762, "hole_barrier_ev": 2.578, "percent_with_a_gap": 100.0}, "partly_crystallised": false, "strongest_bragg_peak_of_the_cations": 0.332, "mean_atom_of_the_channel_faces": {"bonds_to_insulator_anions": 2.0, "bonds_to_insulator_cations": 0.0, "bonds_along_the_face": 0.0, "share_with_under_four_bonds": 0.0}, "largest_force_left_ev_angstrom": 0.172, "quench_ps": 13.8, "structure_from_learned_potential": {"lattice_angstrom": [[10.88, 0.0, 0.0], [0.0, 10.88, 0.0], [0.0, 0.0, 31.456]], "sites_fractional": [["Si", 0.9853, 0.9817, 0.4365], ["Si", 0.2676, 0.2725, 0.4292], ["Si", 0.0247, 0.52, 0.4335], ["Si", 0.2225, 0.7346, 0.433], ["Si", 0.5097, 0.0369, 0.4323], ["Si", 0.7219, 0.2376, 0.4395], ["Si", 0.4727, 0.4783, 0.4335], ["Si", 0.7583, 0.7939, 0.4332], ["Si", 0.1282, 0.3844, 0.3878], ["Si", 0.3752, 0.1354, 0.3861], ["Si", 0.1191, 0.8758, 0.3893], ["Si", 0.3706, 0.627, 0.3913], ["Si", 0.6224, 0.3764, 0.3912], ["Si", 0.8764, 0.1337, 0.3961], ["Si", 0.6178, 0.8902, 0.3891], ["Si", 0.8722, 0.6339, 0.3931], ["Si", 0.9995, 0.2518, 0.3482], ["Si", 0.2493, 0.0005, 0.3466], ["Si", 0.9975, 0.7499, 0.346], ["Si", 0.2532, 0.5045, 0.3448], ["Si", 0.5043, 0.2545, 0.3445], ["Si", 0.7544, 0.0084, 0.3476], ["Si", 0.4995, 0.7515, 0.3477], ["Si", 0.7507, 0.5031, 0.3483], ["Si", 0.125, 0.125, 0.3026], ["Si", 0.375, 0.375, 0.3026], ["Si", 0.125, 0.625, 0.3026], ["Si", 0.375, 0.875, 0.3026], ["Si", 0.625, 0.125, 0.3026], ["Si", 0.875, 0.375, 0.3026], ["Si", 0.625, 0.625, 0.3026], ["Si", 0.875, 0.875, 0.3026], ["Si", 0.0, 0.0, 0.2594], ["Si", 0.25, 0.25, 0.2594], ["Si", 0.0, 0.5, 0.2594], ["Si", 0.25, 0.75, 0.2594], ["Si", 0.5, 0.0, 0.2594], ["Si", 0.75, 0.25, 0.2594], ["Si", 0.5, 0.5, 0.2594], ["Si", 0.75, 0.75, 0.2594], ["Si", 0.125, 0.375, 0.2162], ["Si", 0.375, 0.125, 0.2162], ["Si", 0.125, 0.875, 0.2162], ["Si", 0.375, 0.625, 0.2162], ["Si", 0.625, 0.375, 0.2162], ["Si", 0.875, 0.125, 0.2162], ["Si", 0.625, 0.875, 0.2162], ["Si", 0.875, 0.625, 0.2162], ["Si", 0.0, 0.25, 0.1729], ["Si", 0.25, 0.0, 0.1729], ["Si", 0.0, 0.75, 0.1729], ["Si", 0.25, 0.5, 0.1729], ["Si", 0.5, 0.25, 0.1729], ["Si", 0.75, 0.0, 0.1729], ["Si", 0.5, 0.75, 0.1729], ["Si", 0.75, 0.5, 0.1729], ["Si", 0.125, 0.125, 0.1297], ["Si", 0.375, 0.375, 0.1297], ["Si", 0.125, 0.625, 0.1297], ["Si", 0.375, 0.875, 0.1297], ["Si", 0.625, 0.125, 0.1297], ["Si", 0.875, 0.375, 0.1297], ["Si", 0.625, 0.625, 0.1297], ["Si", 0.875, 0.875, 0.1297], ["Si", 0.0008, 0.0016, 0.0869], ["Si", 0.2529, 0.2456, 0.0845], ["Si", 0.0064, 0.4959, 0.0842], ["Si", 0.2487, 0.7475, 0.0858], ["Si", 0.5054, 0.9999, 0.0855], ["Si", 0.7454, 0.2503, 0.0867], ["Si", 0.4972, 0.5039, 0.0849], ["Si", 0.756, 0.7416, 0.0854], ["Si", 0.1219, 0.3602, 0.0387], ["Si", 0.3913, 0.1318, 0.0404], ["Si", 0.1301, 0.8814, 0.0439], ["Si", 0.3633, 0.6188, 0.0392], ["Si", 0.6274, 0.3803, 0.0427], ["Si", 0.8644, 0.1171, 0.0447], ["Si", 0.6265, 0.864, 0.0435], ["Si", 0.8873, 0.6226, 0.0393], ["Si", 0.9613, 0.2532, 0.9986], ["Si", 0.2756, 0.9917, 0.0015], ["Si", 0.9985, 0.7717, 0.9978], ["Si", 0.265, 0.4624, 0.9943], ["Si", 0.4974, 0.2786, 0.9938], ["Si", 0.7694, 0.9666, 0.0003], ["Si", 0.472, 0.7714, 0.0015], ["Si", 0.7722, 0.4801, 0.9991], ["Sc", 0.3707, 0.8635, 0.6712], ["O", 0.37, 0.3161, 0.6151], ["O", 0.4409, 0.4229, 0.7927], ["O", 0.4466, 0.63, 0.5593], ["Sc", 0.7411, 0.2956, 0.5526], ["O", 0.8179, 0.0628, 0.6746], ["O", 0.0099, 0.9685, 0.7387], ["O", 0.5489, 0.1306, 0.6472], ["O", 0.5157, 0.7342, 0.9544], ["O", 0.9136, 0.2467, 0.7674], ["Sc", 0.5991, 0.8354, 0.7523], ["La", 0.4638, 0.0761, 0.5816], ["O", 0.6646, 0.5027, 0.8646], ["O", 0.2026, 0.4902, 0.9483], ["Sc", 0.1618, 0.0866, 0.7295], ["O", 0.9122, 0.2704, 0.8669], ["La", 0.4158, 0.4275, 0.5424], ["O", 0.0495, 0.0044, 0.4825], ["La", 0.7613, 0.5404, 0.4873], ["O", 0.7144, 0.7363, 0.799], ["O", 0.2675, 0.7994, 0.4764], ["O", 0.9457, 0.4475, 0.6815], ["O", 0.4403, 0.5549, 0.8927], ["La", 0.2475, 0.6512, 0.8987], ["O", 0.9772, 0.1833, 0.9524], ["La", 0.4796, 0.8008, 0.5159], ["O", 0.7485, 0.6632, 0.6239], ["O", 0.3108, 0.9119, 0.5477], ["O", 0.1249, 0.7388, 0.7707], ["O", 0.6876, 0.0359, 0.8692], ["Sc", 0.8299, 0.093, 0.7357], ["O", 0.1876, 0.4194, 0.7645], ["La", 0.8927, 0.7559, 0.7609], ["O", 0.9716, 0.451, 0.4746], ["Sc", 0.7508, 0.8761, 0.8442], ["Sc", 0.0815, 0.5783, 0.6611], ["O", 0.4343, 0.9971, 0.4747], ["O", 0.9107, 0.3731, 0.5695], ["O", 0.4628, 0.7083, 0.7502], ["La", 0.8222, 0.4227, 0.8208], ["O", 0.6948, 0.4953, 0.5533], ["O", 0.263, 0.928, 0.7234], ["O", 0.0327, 0.8999, 0.5705], ["La", 0.0455, 0.9658, 0.9258], ["O", 0.6292, 0.7768, 0.8808], ["O", 0.6475, 0.2717, 0.8285], ["Sc", 0.5927, 0.0928, 0.8122], ["O", 0.5119, 0.3321, 0.7047], ["O", 0.8626, 0.3634, 0.9828], ["O", 0.106, 0.1922, 0.6084], ["La", 0.9762, 0.0909, 0.8208], ["O", 0.1128, 0.1147, 0.8784], ["La", 0.1026, 0.3307, 0.8987], ["O", 0.5637, 0.2529, 0.9478], ["O", 0.5218, 0.9426, 0.7053], ["Sc", 0.5834, 0.3258, 0.7648], ["O", 0.2078, 0.4684, 0.5362], ["Sc", 0.12, 0.8118, 0.7126], ["Sc", 0.1725, 0.0136, 0.5882], ["La", 0.5328, 0.6115, 0.8164], ["O", 0.447, 0.174, 0.7795], ["O", 0.3709, 0.3719, 0.4494], ["O", 0.0383, 0.5968, 0.6018], ["O", 0.9274, 0.9144, 0.8626], ["Sc", 0.0253, 0.3701, 0.7332], ["O", 0.2214, 0.0443, 0.9577], ["La", 0.1114, 0.6797, 0.5411], ["O", 0.2797, 0.292, 0.8522], ["O", 0.3, 0.9931, 0.6335], ["O", 0.1035, 0.5214, 0.8621], ["O", 0.8888, 0.8782, 0.9846], ["La", 0.4853, 0.3416, 0.8757], ["O", 0.2985, 0.6562, 0.8261], ["La", 0.8501, 0.9421, 0.5377], ["O", 0.3801, 0.3693, 0.9817], ["Sc", 0.2295, 0.2691, 0.653], ["O", 0.1194, 0.6315, 0.4505], ["O", 0.2984, 0.9081, 0.8693], ["O", 0.5642, 0.2672, 0.5671], ["Sc", 0.281, 0.0935, 0.8546], ["O", 0.7101, 0.0204, 0.9569], ["O", 0.9819, 0.7034, 0.694], ["La", 0.3144, 0.8458, 0.7943], ["O", 0.5248, 0.9154, 0.8061], ["La", 0.7587, 0.1928, 0.915], ["O", 0.6559, 0.1534, 0.7463], ["O", 0.7303, 0.7782, 0.7109], ["La", 0.5111, 0.9386, 0.9078], ["O", 0.2055, 0.1986, 0.4676], ["O", 0.3798, 0.8872, 0.9867], ["O", 0.7492, 0.3017, 0.4854], ["La", 0.3796, 0.5282, 0.7053], ["O", 0.6227, 0.126, 0.4486], ["O", 0.2045, 0.4438, 0.6749], ["Sc", 0.5682, 0.6419, 0.6074], ["O", 0.0641, 0.2186, 0.697], ["O", 0.9001, 0.658, 0.5332], ["La", 0.7481, 0.5356, 0.6879], ["La", 0.6883, 0.9039, 0.6512], ["O", 0.8234, 0.1293, 0.5665], ["O", 0.787, 0.978, 0.787], ["La", 0.908, 0.233, 0.6373], ["Sc", 0.2482, 0.0138, 0.4952], ["O", 0.2417, 0.7089, 0.6772], ["O", 0.7124, 0.5358, 0.9571], ["O", 0.4582, 0.1185, 0.8702], ["O", 0.8658, 0.8912, 0.4511], ["O", 0.6886, 0.7504, 0.4762], ["Sc", 0.6087, 0.6186, 0.9145], ["O", 0.3045, 0.1877, 0.7063], ["O", 0.0738, 0.7555, 0.9532], ["O", 0.528, 0.5285, 0.4778], ["O", 0.9643, 0.5294, 0.7763], ["O", 0.6875, 0.477, 0.762], ["Sc", 0.4872, 0.132, 0.7099], ["Sc", 0.305, 0.2899, 0.787], ["Sc", 0.1381, 0.5665, 0.8008], ["O", 0.5301, 0.5229, 0.6522], ["O", 0.6219, 0.9151, 0.5616], ["O", 0.1943, 0.1126, 0.7937], ["O", 0.7324, 0.366, 0.6375], ["Sc", 0.8572, 0.5539, 0.5845], ["La", 0.0906, 0.3011, 0.5326], ["O", 0.2475, 0.1317, 0.5442], ["Sc", 0.5506, 0.3204, 0.6387], ["O", 0.5057, 0.7912, 0.636]]}, "structure_after_r2scan": {"lattice_angstrom": [[10.88, 0.0, 0.0], [0.0, 10.88, 0.0], [0.0, 0.0, 31.456]], "sites_fractional": [["Si", 0.9848, 0.9801, 0.436], ["Si", 0.2692, 0.2716, 0.4293], ["Si", 0.0216, 0.5173, 0.4323], ["Si", 0.2188, 0.7307, 0.4316], ["Si", 0.5105, 0.033, 0.432], ["Si", 0.7186, 0.2368, 0.4406], ["Si", 0.4703, 0.4803, 0.4332], ["Si", 0.7603, 0.7895, 0.4321], ["Si", 0.1276, 0.3818, 0.3879], ["Si", 0.376, 0.1338, 0.3862], ["Si", 0.1183, 0.8755, 0.3888], ["Si", 0.3688, 0.626, 0.3904], ["Si", 0.6216, 0.3763, 0.3919], ["Si", 0.8746, 0.1338, 0.397], ["Si", 0.6192, 0.8878, 0.3889], ["Si", 0.8719, 0.6323, 0.3921], ["Si", 0.9985, 0.2504, 0.3481], ["Si", 0.2495, 0.0001, 0.3463], ["Si", 0.9973, 0.7492, 0.3455], ["Si", 0.2516, 0.5024, 0.3445], ["Si", 0.5042, 0.2541, 0.3445], ["Si", 0.7543, 0.0084, 0.3475], ["Si", 0.4993, 0.7509, 0.3473], ["Si", 0.7495, 0.5016, 0.348], ["Si", 0.125, 0.125, 0.3026], ["Si", 0.375, 0.375, 0.3026], ["Si", 0.125, 0.625, 0.3026], ["Si", 0.375, 0.875, 0.3026], ["Si", 0.625, 0.125, 0.3026], ["Si", 0.875, 0.375, 0.3026], ["Si", 0.625, 0.625, 0.3026], ["Si", 0.875, 0.875, 0.3026], ["Si", 0.0, 0.0, 0.2594], ["Si", 0.25, 0.25, 0.2594], ["Si", 0.0, 0.5, 0.2594], ["Si", 0.25, 0.75, 0.2594], ["Si", 0.5, 0.0, 0.2594], ["Si", 0.75, 0.25, 0.2594], ["Si", 0.5, 0.5, 0.2594], ["Si", 0.75, 0.75, 0.2594], ["Si", 0.125, 0.375, 0.2162], ["Si", 0.375, 0.125, 0.2162], ["Si", 0.125, 0.875, 0.2162], ["Si", 0.375, 0.625, 0.2162], ["Si", 0.625, 0.375, 0.2162], ["Si", 0.875, 0.125, 0.2162], ["Si", 0.625, 0.875, 0.2162], ["Si", 0.875, 0.625, 0.2162], ["Si", 0.0, 0.25, 0.1729], ["Si", 0.25, 0.0, 0.1729], ["Si", 0.0, 0.75, 0.1729], ["Si", 0.25, 0.5, 0.1729], ["Si", 0.5, 0.25, 0.1729], ["Si", 0.75, 0.0, 0.1729], ["Si", 0.5, 0.75, 0.1729], ["Si", 0.75, 0.5, 0.1729], ["Si", 0.125, 0.125, 0.1297], ["Si", 0.375, 0.375, 0.1297], ["Si", 0.125, 0.625, 0.1297], ["Si", 0.375, 0.875, 0.1297], ["Si", 0.625, 0.125, 0.1297], ["Si", 0.875, 0.375, 0.1297], ["Si", 0.625, 0.625, 0.1297], ["Si", 0.875, 0.875, 0.1297], ["Si", 0.0016, 0.0004, 0.087], ["Si", 0.2543, 0.244, 0.0847], ["Si", 0.0076, 0.4939, 0.0849], ["Si", 0.2495, 0.7466, 0.0861], ["Si", 0.5059, 0.998, 0.0855], ["Si", 0.7466, 0.2489, 0.0871], ["Si", 0.4977, 0.5025, 0.0853], ["Si", 0.7564, 0.7412, 0.0858], ["Si", 0.121, 0.3565, 0.0394], ["Si", 0.3914, 0.1291, 0.0403], ["Si", 0.1309, 0.88, 0.0443], ["Si", 0.3615, 0.615, 0.0396], ["Si", 0.6281, 0.3788, 0.0436], ["Si", 0.8633, 0.1141, 0.045], ["Si", 0.6247, 0.8597, 0.0434], ["Si", 0.8876, 0.6203, 0.0407], ["Si", 0.96, 0.2504, 0.9992], ["Si", 0.2769, 0.9879, 0.0012], ["Si", 0.9986, 0.768, 0.9996], ["Si", 0.2642, 0.4567, 0.9951], ["Si", 0.4994, 0.2766, 0.995], ["Si", 0.7683, 0.9627, 0.001], ["Si", 0.4704, 0.7643, 0.0013], ["Si", 0.7735, 0.4782, 0.0006], ["Sc", 0.3742, 0.85, 0.6697], ["O", 0.3588, 0.3397, 0.6235], ["O", 0.4439, 0.4034, 0.7958], ["O", 0.4386, 0.6229, 0.5584], ["Sc", 0.7302, 0.2927, 0.5579], ["O", 0.8189, 0.045, 0.6742], ["O", 0.0117, 0.9569, 0.7412], ["O", 0.5332, 0.1197, 0.6458], ["O", 0.5082, 0.7228, 0.9538], ["O", 0.9172, 0.235, 0.7669], ["Sc", 0.5967, 0.8164, 0.7518], ["La", 0.47, 0.0471, 0.5786], ["O", 0.6667, 0.4887, 0.8653], ["O", 0.2021, 0.4804, 0.9486], ["Sc", 0.164, 0.073, 0.7307], ["O", 0.9119, 0.2591, 0.8666], ["La", 0.4051, 0.4206, 0.5418], ["O", 0.0511, 0.0038, 0.4816], ["La", 0.7594, 0.5327, 0.4881], ["O", 0.7168, 0.725, 0.7993], ["O", 0.2659, 0.7923, 0.4756], ["O", 0.9314, 0.436, 0.68], ["O", 0.4409, 0.5419, 0.8926], ["La", 0.2513, 0.6405, 0.8988], ["O", 0.9779, 0.181, 0.953], ["La", 0.4765, 0.7785, 0.5096], ["O", 0.7508, 0.6553, 0.6246], ["O", 0.3087, 0.9036, 0.5464], ["O", 0.1283, 0.7232, 0.77], ["O", 0.6866, 0.0224, 0.8685], ["Sc", 0.8353, 0.0811, 0.7353], ["O", 0.1854, 0.3978, 0.7671], ["La", 0.8953, 0.7371, 0.7608], ["O", 0.9673, 0.4457, 0.4729], ["Sc", 0.7524, 0.8621, 0.845], ["Sc", 0.0699, 0.5673, 0.6612], ["O", 0.4353, 0.9879, 0.4741], ["O", 0.9065, 0.3696, 0.5671], ["O", 0.4622, 0.6913, 0.7495], ["La", 0.8251, 0.4103, 0.8203], ["O", 0.6855, 0.5004, 0.5555], ["O", 0.2656, 0.9174, 0.7221], ["O", 0.0323, 0.8904, 0.5679], ["La", 0.0427, 0.9587, 0.9277], ["O", 0.63, 0.7633, 0.881], ["O", 0.6526, 0.255, 0.828], ["Sc", 0.606, 0.0766, 0.8086], ["O", 0.522, 0.324, 0.7038], ["O", 0.864, 0.3624, 0.9843], ["O", 0.1046, 0.1801, 0.608], ["La", 0.9786, 0.078, 0.8208], ["O", 0.111, 0.1026, 0.879], ["La", 0.1012, 0.3206, 0.8989], ["O", 0.5668, 0.2511, 0.9492], ["O", 0.5261, 0.928, 0.705], ["Sc", 0.5844, 0.3125, 0.765], ["O", 0.2005, 0.4591, 0.5347], ["Sc", 0.1256, 0.7986, 0.7128], ["Sc", 0.1743, 0.0037, 0.5864], ["La", 0.5335, 0.5958, 0.8163], ["O", 0.4538, 0.1597, 0.7787], ["O", 0.3713, 0.3719, 0.4496], ["O", 0.0377, 0.5911, 0.6015], ["O", 0.9278, 0.9049, 0.8632], ["Sc", 0.0283, 0.3606, 0.7308], ["O", 0.2235, 0.0369, 0.9567], ["La", 0.1103, 0.679, 0.5403], ["O", 0.2794, 0.2767, 0.853], ["O", 0.2987, 0.9765, 0.6322], ["O", 0.1013, 0.5093, 0.8618], ["O", 0.8883, 0.8738, 0.9865], ["La", 0.4847, 0.3275, 0.8752], ["O", 0.2996, 0.6428, 0.8262], ["La", 0.8427, 0.9312, 0.5365], ["O", 0.3823, 0.3674, 0.9834], ["Sc", 0.2209, 0.2568, 0.6546], ["O", 0.1164, 0.6279, 0.4497], ["O", 0.3014, 0.8924, 0.8698], ["O", 0.5463, 0.2584, 0.5673], ["Sc", 0.2811, 0.0793, 0.8574], ["O", 0.7114, 0.0114, 0.9564], ["O", 0.9831, 0.6993, 0.6931], ["La", 0.3155, 0.834, 0.7949], ["O", 0.5253, 0.9027, 0.8048], ["La", 0.7551, 0.1818, 0.9133], ["O", 0.6603, 0.1423, 0.7444], ["O", 0.7282, 0.7514, 0.7114], ["La", 0.5112, 0.9265, 0.9084], ["O", 0.2093, 0.1961, 0.4678], ["O", 0.382, 0.8833, 0.9873], ["O", 0.7423, 0.2996, 0.4871], ["La", 0.3732, 0.5101, 0.6975], ["O", 0.6203, 0.1242, 0.4494], ["O", 0.18, 0.4277, 0.6811], ["Sc", 0.5741, 0.6307, 0.6024], ["O", 0.062, 0.2019, 0.6965], ["O", 0.8986, 0.653, 0.5326], ["La", 0.733, 0.5183, 0.6878], ["La", 0.697, 0.8766, 0.6524], ["O", 0.8138, 0.1214, 0.567], ["O", 0.7835, 0.9719, 0.7879], ["La", 0.9049, 0.2146, 0.6355], ["Sc", 0.25, 0.01, 0.4945], ["O", 0.2446, 0.6935, 0.6768], ["O", 0.7153, 0.5373, 0.9589], ["O", 0.4549, 0.1078, 0.8754], ["O", 0.8668, 0.8875, 0.4508], ["O", 0.6902, 0.7437, 0.4749], ["Sc", 0.6079, 0.6063, 0.9147], ["O", 0.3052, 0.1801, 0.7078], ["O", 0.071, 0.7495, 0.9546], ["O", 0.5215, 0.5368, 0.4775], ["O", 0.9664, 0.5193, 0.7747], ["O", 0.6878, 0.4651, 0.7627], ["Sc", 0.4894, 0.119, 0.7093], ["Sc", 0.3075, 0.2725, 0.7878], ["Sc", 0.142, 0.5507, 0.8009], ["O", 0.5368, 0.5159, 0.6493], ["O", 0.623, 0.8951, 0.5565], ["O", 0.2013, 0.0917, 0.7948], ["O", 0.7251, 0.3386, 0.6279], ["Sc", 0.8591, 0.5494, 0.584], ["La", 0.0818, 0.2933, 0.5301], ["O", 0.252, 0.126, 0.5443], ["Sc", 0.5413, 0.3051, 0.6362], ["O", 0.5101, 0.7838, 0.6331]]}, "definitions": "The barrier for holes is the channel's valence edge less the insulator's, and that for electrons is the insulator's conduction edge less the channel's. By our own rule, the glass's valence edge passes over one filled level for every 20 anions, which in oxides usually puts it 0.2 to 0.7 eV under the highest, and with nitrogen can put it further. Its conduction edge passes over up to as many empty levels that are spread over fewer than ten atoms.", "run_times": ["r²SCAN and HSE06 on the channel's crystal in our DFT code (8 atoms): 26 s on 16 vCPUs (Intel Xeon).", "melt, quench and vibrations of the glass with PET-MAD, 6 runs (100 atoms): 2,043 to 2,118 s each on 4 vCPUs (AMD EPYC).", "r²SCAN relaxation of the glass in our DFT code, 6 runs (100 atoms): 109 to 695 s each on 16 vCPUs (AMD EPYC, Intel Xeon).", "levels of the glass in our DFT code, once with HSE06 and twice with dielectric-dependent PBE0, 6 runs (100 atoms): 292 to 590 s each on 16 vCPUs (AMD EPYC, Intel Xeon).", "melt and quench of the insulator on the channel with PET-MAD, 10 runs (214 atoms): 455 to 1,209 s each on 16 vCPUs (AMD EPYC, Intel Xeon).", "r²SCAN relaxation of the stack in our DFT code, 10 runs (214 atoms): 122 to 352 s each on 16 vCPUs (AMD EPYC, Intel Xeon)."]}